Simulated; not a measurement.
{"formula": "Ni2TiSn", "space_group": "Fm-3m", "property": "surface energy and work function", "of": {"face": "(1 1 1)", "terminations": ["Ti, with Ni at 0.88 Å beneath it as cut", "Ni, with Sn at 0.88 Å beneath it as cut"]}, "method": {"name": "r²SCAN on a slab", "program": "dft", "known_error": "In our r²SCAN tests, work functions were 0.2 eV too low on average and up to 0.7 (37 faces of 16 crystals), and five elements' mean surface energies within 21% of measurement; compounds' are untested."}, "notes": ["The slab has no spin, so any moment that Ni would take up at the face is left out.", "The surface stress is rough: in our test on one face of a metal, it went from 0.8 to 1.9 N/m with the mesh and the thickness.", "The cut breaks 25.1 Ni–Ti (2.63 Å), 18.8 Ni–Ni (3.03 Å), 18.8 Ti–Sn (3.03 Å) and 12.6 Ni–Sn (2.63 Å) bonds per nm², for the two new faces together.", "The slab's two sides differ, so its energy and stress are their means, and any pair of numbers is in the order of the terminations.", "The slab is bare and stoichiometric. A learned potential (PET-OMat) chose its cut and starting positions, from which r²SCAN relaxed it, with its middle held. A reconstruction may have been missed, and no other thickness was tried.", "The values leave out spin–orbit coupling."], "structure": {"cell": {"a": 6.067}, "sites": [["Ni", "8c", 0.25, 0.25, 0.25], ["Ti", "4a", 0, 0, 0], ["Sn", "4b", 0.5, 0.5, 0.5]], "relaxed_in": "r²SCAN", "starting_structure": "a measured one from the Crystallography Open Database", "slab": {"atoms": 16, "thickness_A": 14.0, "surface_cell": {"a": 4.29, "b": 4.29, "gamma": 120.0}}}, "values": {"mean_surface_energy_J_per_m2": 1.87, "work_function_eV": [3.23, 3.99], "mean_tensile_surface_stress_averaged_over_directions_N_per_m": 1.2, "outer_atoms_move_out_from_slab_middle_A": [{"Ti": -0.21}, {"Ni": -0.42}]}, "ground_state": {"method": "r²SCAN", "program": "dft", "energy_above_hull_meV_per_atom": 56, "magnetic_order": "none"}, "notes_on_the_results": {"notes": ["Another cut of this face gives 1.79 J/m²."]}, "run_times": {"this_property": ["The learned potential PET-OMat, first guess at the structure, which DFT may not use (4 atoms): 7 s on 4 vCPUs (Intel Xeon).", "The learned potential PET-OMat, screening and relaxations of candidate slabs, 3 runs (at most 112 atoms): from 23 s (1 face) to 68 s (8 faces) on 16 vCPUs, summing to 2.2 min.", "r²SCAN relaxation in a fixed cell, 5 runs (cell with vacuum): from 22 s (16 atoms, 81 k-points, 5 steps) to 78 s (40 atoms, 45 k-points, 7 steps) on 16 vCPUs (AMD EPYC), summing to 3.5 min.", "r²SCAN single point, 6 runs: from 22 s (20 atoms, 169 k-points, cell with vacuum) to 64 s (40 atoms, 91 k-points, cell with vacuum) on 16 vCPUs (AMD EPYC), summing to 4.4 min.", "r²SCAN single point, 4 runs: from 27 s (4 atoms, 3,211 k-points) to 57 s (4 atoms, 3,627 k-points) on 4 vCPUs (AMD EPYC), summing to 2.7 min.", "Together these used 2.9 vCPU-hours.", "These runs were for 5 cuts of its faces together."]}}